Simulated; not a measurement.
{"formula": "Sc6RuIn5", "space_group": "Cmmm", "property": "electric field gradients and quadrupole couplings", "method": {"name": "r²SCAN", "program": "dft", "known_error": "In our tests on 74 crystals, 83 quadrupole couplings of various elements lay typically 10% from the measured ones, and within 25% four times in five, though small ones can be far off."}, "notes": ["The gradients are for atoms at rest. Vzz is the tensor's principal value of largest size. A coupling is the size of eQVzz/h, for the isotope's tabulated quadrupole moment Q (Stone, IAEA, INDC(NDS)-0833, 2021). A site's number counts its element's sites in the structure's order.", "Spin–orbit coupling is left out, which can move the gradients at and beside In. In our tests it moved some heavy elements' by next to nothing, and Bi's in Bi₂Se₃ by over half."], "caution": "Some of these results are doubtful; see the notes after them.", "values": {"sites": {"Sc1": {"Vzz_1e21_V_per_m2": -2.29, "asymmetry": 0.08, "isotope": "45Sc", "quadrupole_coupling_size_MHz": 12.2, "highest_NQR_line_MHz": 2.61}, "Sc2": {"Vzz_1e21_V_per_m2": -1.43, "asymmetry": 0.25, "isotope": "45Sc", "quadrupole_coupling_size_MHz": 7.62, "highest_NQR_line_MHz": 1.62}, "Ru": {"Vzz_1e21_V_per_m2": 3.78, "asymmetry": 0.49, "isotope": "101Ru", "quadrupole_coupling_size_MHz": 42.0, "highest_NQR_line_MHz": 12.1}, "In1": {"Vzz_1e21_V_per_m2": -2.08, "asymmetry": 0.77, "Vzz_axis": "along b", "isotope": "115In", "quadrupole_coupling_size_MHz": 38.9, "highest_NQR_line_MHz": 6.16}, "In2": {"Vzz_1e21_V_per_m2": -2.06, "asymmetry": 0.62, "Vzz_axis": "along a", "isotope": "115In", "quadrupole_coupling_size_MHz": 38.5, "highest_NQR_line_MHz": 6.21}, "In3": {"Vzz_1e21_V_per_m2": -0.19, "asymmetry": 0.41, "Vzz_axis": "along c", "isotope": "115In", "quadrupole_coupling_size_MHz": 3.46, "highest_NQR_line_MHz": 0.568}}}, "structure": {"cell": {"a": 4.952, "b": 14.773, "c": 6.936}, "sites": [["Sc", "4k", 0, 0, 0.2399], ["Sc", "8n", 0, 0.3434, 0.2385], ["Ru", "2b", 0.5, 0, 0], ["In", "2c", 0.5, 0, 0.5], ["In", "4i", 0, 0.1674, 0], ["In", "4j", 0, 0.1734, 0.5]], "relaxed_in": "r²SCAN", "starting_structure": "a calculated one from the Alexandria database"}, "ground_state": {"method": "r²SCAN", "program": "dft", "energy_above_hull_meV_per_atom": 50, "magnetic_order": "none"}, "notes_on_the_results": {"notes": ["At In3, a coarser mesh of k-points changes the gradient by 23%.", "By Löwdin's projections, In1's p orbital along the axis of Vzz holds 0.86 electrons, and the two across it 0.91 each on average; In2's p orbital along the axis of Vzz holds 0.90 electrons, and the two across it 0.86 each on average; In3's p orbital along the axis of Vzz holds 0.84 electrons, and the two across it 0.84 each on average. These counts move charge from anions to cations, so they compare only between sites with like neighbours, and to about 0.03 electron. In our tests an imbalance of under 0.2 electron followed the gradient poorly.", "At Sc1, Sc2 and Ru, a coarser mesh of k-points may change the gradient by up to a quarter, or by 0.04 × 10²¹ V/m² where it is small."]}, "run_times": {"this_property": ["r²SCAN single point with electric field gradients, 2 runs (12 atoms): 9 s (360 k-points) and 20 s (756 k-points) on 16 vCPUs (AMD EPYC).", "r²SCAN single point (12 atoms, 360 k-points): 14 s on 16 vCPUs (AMD EPYC).", "Together these used 11 vCPU-minutes."]}}